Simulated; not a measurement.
{"formula": "NpTe2", "space_group": "P4/nmm", "property": "Mössbauer parameters", "of": {"nucleus": "237Np"}, "method": {"name": "r²SCAN+rVV10", "program": "dft", "known_error": "In our tests its isomer shifts missed 6 measured ones by 6 mm/s on average, of a range of 92."}, "notes": ["The parameters are for atoms at rest. They are calculated with harder PAW data than usual. Velocities are for the γ ray of 59.54 keV. The coupling is eQVzz, for the ground level's tabulated quadrupole moment Q of +3886 mb (Stone, IAEA, INDC(NDS)-0833, 2021).", "The isomer shift is against NpAl₂, from the density at the nucleus by a straight line that is fitted to the measured shifts of 6 sites. So few sites, of which only one is in a metal, make the known error itself unsure. The one of Np(VI) was missed by 16 mm/s when it was left out of the fit. We haven't compared this nucleus's calculated couplings with measured ones.", "Spin–orbit coupling is left out, which can move the gradients at and beside Np and Te. In our tests it moved some heavy elements' by next to nothing, and Bi's in Bi₂Se₃ by over half.", "The gradients are those of the magnetic state, whose order, uneven filling of the orbitals or slight distortion can give a site a gradient or an asymmetry that the structure's symmetry forbids.", "The remaining notes are on the crystal's structure and ground state.", "A partly filled 5f shell has several states in r²SCAN, and a calculation can end in one that is up to 0.1 eV per atom above the lowest, with another gap and another ranking of the magnetic orders. In our tests, r²SCAN's volumes for metals with moments on uranium, plutonium or americium ran from 6% too small to 15% too large.", "The ground state's moments on neptunium are the spins alone, without the orbital moments that spin–orbit coupling brings. The real moments on neptunium, and their order, may be quite different, and in many such metals they vanish.", "DFT can miss strong correlation in the 5f bands of neptunium, so the real states at the Fermi level may be quite different.", "r²SCAN+rVV10 can give a metal moments that are too large, or that the real one lacks, and can choose the wrong order."], "caution": "The crystal's structure or ground state is in some doubt; see the notes after the results.", "values": {"sites": {"Np": {"isomer_shift_mm_per_s": 29, "quadrupole_coupling_mm_per_s": null}}}, "structure": {"origin_choice": 2, "cell": {"a": 4.472, "c": 8.99}, "sites": [["Np", "2c", 0.25, 0.25, 0.2716], ["Te", "2a", 0.75, 0.25, 0], ["Te", "2c", 0.25, 0.25, 0.6336]], "relaxed_in": "r²SCAN+rVV10", "starting_structure": "a calculated one from the Materials Project"}, "ground_state": {"method": "r²SCAN+rVV10", "program": "dft", "energy_above_hull_meV_per_atom": 0, "magnetic_order": "ferromagnetic", "kind_of_order_is_decided_in_this_method": false}, "notes_on_the_results": {"notes": ["At Np the calculation gives a quadrupole coupling eQVzz of −12.57 mm/s, from Vzz = −6.42 along c (towards a neighbouring Te) and η = 0.35, with Vzz in 10²¹ V/m².", "No quadrupole coupling is given as a value, since the f shell may be partly filled, and this calculation can't be relied on for which of its orbitals are filled.", "No hyperfine field is given, since at Np it usually comes mostly from the 5f electrons' orbital moment, which needs spin–orbit coupling.", "The remaining notes are on the crystal's structure and ground state.", "The magnetic order is undecided, since an order that lay near or below parallel spins in rougher runs has no final run on this structure.", "A distortion to a lower symmetry strains the crystal by up to 0.7%, which is averaged out in the structure that is given."]}, "run_times": {"this_property": ["r²SCAN+rVV10 single point with electric field gradients, 2 runs (12 atoms, spin-polarised, 800 eV cutoff): 3.9 min (270 k-points) and 6.8 min (500 k-points) on 16 vCPUs (AMD EPYC)."]}}